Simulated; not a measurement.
{"formula": "La6Sb3Se2S", "space_group": "C2/m", "property": "relaxed structure and formation energy", "method": {"name": "r²SCAN+rVV10", "program": "dft"}, "notes": ["A learned potential took the relaxation's first steps, and DFT finished it. No distortion of lower symmetry was looked for, except any that an order of spins or orbitals brings, so the crystal may be unstable against one.", "The values with spin–orbit coupling rest on a further run, with no atom moved. All the others leave it out.", "The hull is built from a list of measured and predicted phases of these elements, in the same method. Most of those were relaxed by a learned potential and then loosely by DFT, which in a few left the potential's cell as it was.", "The states at the Fermi level are averaged over about 0.1 eV.", "A label such as La1 counts that element's sites, in the structure's order.", "The formation energy is relative to double hcp La, rhombohedral Sb, trigonal Se and orthorhombic S₈.", "Our list of phases has no other structure of this formula, so none was compared."], "values": {"formation_energy_eV_per_atom": -1.917, "energy_above_hull_meV_per_atom": 21, "cohesive_energy_eV_per_atom": 5.44, "band_gap_eV": 0.0, "states_at_fermi_level_per_eV_per_atom": 0.43, "unenhanced_sommerfeld_coefficient_mJ_per_K2_per_mol_of_atoms": 1.02, "density_g_per_cm3": 6.22, "volume_Å3_per_atom": 30.88, "magnetic_order": "none", "formation_energy_with_spin_orbit_eV_per_atom": -1.919, "band_gap_with_spin_orbit_eV": 0.0, "states_at_fermi_level_with_spin_orbit_per_eV_per_atom": 0.43, "dimensions_of_bonding": 3, "is_polar": false, "nearest_neighbours_Å": {"La–S": 3.03, "La–Se": 3.1, "La–Sb": 3.17}, "neighbours": {"La1": "1 S at 3.03 Å, 2 Se at 3.10 Å and 3 Sb (2 at 3.18 and 1 at 3.22 Å)", "La2": "3 Se (2 at 3.10 and 1 at 3.11 Å) and 3 Sb at 3.17 Å", "La3": "2 S at 3.05 Å, 1 Se at 3.11 Å and 3 Sb (1 at 3.19 and 2 at 3.23 Å)", "Sb1 and Sb2": "6 La at 3.17 to 3.23 Å [octahedron, angles 86 to 93°]", "Se": "6 La (4 at 3.10 and 2 at 3.11 Å) [SeLa₆ octahedron, angles 86 to 93°]", "S": "6 La (2 at 3.03 and 4 at 3.05 Å) [SLa₆ octahedron, angles 86 to 94°]"}, "lowest_mixture_of_other_formulas": [{"formula": "La3Sb2Se", "space_group": "Fddd", "share_of_atoms": 0.75, "formation_energy_eV_per_atom": -1.783, "structure_is_from": "Alexandria"}, {"formula": "LaS", "space_group": "Fm-3m", "share_of_atoms": 0.167, "formation_energy_eV_per_atom": -2.466, "structure_is_from": "the Materials Project"}, {"formula": "LaSe", "space_group": "Fm-3m", "share_of_atoms": 0.083, "formation_energy_eV_per_atom": -2.274, "structure_is_from": "the Materials Project"}], "energy_above_that_mixture_meV_per_atom": 21}, "structure": {"cell": {"a": 19.305, "b": 4.45, "c": 8.848, "beta": 102.8}, "sites": [["La", "4i", 0.1607, 0, 0.5867], ["La", "4i", 0.1686, 0, 0.0784], ["La", "4i", 0.4988, 0, 0.2636], ["Sb", "2a", 0, 0, 0], ["Sb", "4i", 0.3318, 0, 0.6658], ["Se", "4i", 0.3339, 0, 0.1665], ["S", "2c", 0, 0, 0.5]], "relaxed_in": "r²SCAN+rVV10", "before_relaxation": {"source": "a calculated one from the Alexandria database", "space_group": "C2/m", "cell": {"a": 19.383, "b": 4.464, "c": 8.877, "beta": 102.93}, "sites": [["La", "4i", 0.1601, 0, 0.587], ["La", "4i", 0.1687, 0, 0.0782], ["La", "4i", 0.4987, 0, 0.2641], ["Sb", "2a", 0, 0, 0], ["Sb", "4i", 0.3315, 0, 0.6654], ["Se", "4i", 0.3339, 0, 0.1665], ["S", "2c", 0, 0, 0.5]]}}, "notes_on_the_results": {"notes": ["Through its 2 Se and 1 S, La1 shares edges with 3 La, and corners with 9 La (La–S/Se–La 91 to 180°). Through its 3 Se, La2 shares edges with 3 La, and corners with 9 La (La–Se–La 92 to 179°). Through its 1 Se and 2 S, La3 shares edges with 3 La, and corners with 9 La (La–S/Se–La 91 to 180°). That count leaves out Sb.", "No lower state came from starting with parallel spins."], "on_the_method": {"known_error": "On compounds with a large volume per atom in our tests, it missed measured formation enthalpies by 0.06 eV per atom and volumes by 1.7% on average. Its competing phases and elements may have used any of our builds. Put on one zero, their energies agreed within 0.13 meV per atom in nine of ten, but about one magnetic run in fifty ended in another state."}}, "run_times": {"relaxation_and_ground_state": ["The learned potential PET-MAD, first guess at the structure, which DFT may not use (12 atoms): 14 s on 4 vCPUs (AMD EPYC).", "r²SCAN+rVV10 single point (12 atoms, 24 k-points, spin-polarised): 20 s on 4 vCPUs (AMD EPYC).", "r²SCAN+rVV10 single point, 4 runs (12 atoms): from 8 s (96 k-points, light settings) to 17 s (270 k-points) on 16 vCPUs (AMD EPYC), summing to 55 s.", "r²SCAN+rVV10 relaxation (12 atoms, 120 k-points, 5 steps): 19 s on 16 vCPUs (AMD EPYC).", "r²SCAN+rVV10 single point with band energies (12 atoms, 144 k-points, bands at 204 k-points): 25 s on 16 vCPUs (AMD EPYC).", "r²SCAN+rVV10 single point with density of states (12 atoms, 64 k-points, 512-point k-mesh for the density of states): 20 s on 16 vCPUs (AMD EPYC).", "r²SCAN+rVV10+SOC single point with density of states (12 atoms, 64 k-points, 512-point k-mesh for the density of states): 1.7 min on 16 vCPUs (AMD EPYC).", "Together these used 61 vCPU-minutes."]}}